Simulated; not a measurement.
{"formula": "BaZn2Si2O7", "space_group": "Cmcm", "property": "point defect", "of": {"defect": "Ba vacancy"}, "method": {"name": "DD-RSH-CAM supercell at one k-point, with the atoms held where r²SCAN left them after a search in PBEsol, and corrected for its size", "program": "VASP 6.6.1, with our DFT code for the band gap and the permittivities, and pydefect 0.10.1 for the correction", "known_error": "This sort of defect wasn't checked systematically, but donors' levels deeper than 0.1 eV were 0.4 eV from measured ones on average, and anion vacancies' 0.2 eV."}, "notes": ["Charges from +2 to −2 were calculated, in a supercell of 72 atoms whose images lie 10.1 Å apart. There, at one mean-value k-point, away from Γ, VASP relaxed 21 defect structures with PBEsol, and then, with r²SCAN, the best at each charge that the defect held. A relaxation stops, often at its first step in the second functional, once it is predicted to gain under 4 meV more in the first or 8 meV in the second, and that gain is counted. One that runs out of steps may have up to 50 meV left. The size correction (after Kumagai and Oba) uses a static permittivity of 8.1 to 10.4 by axis.", "VASP then ran DD-RSH-CAM on four of the defect's structures and on the perfect cell, with the atoms held. Those are the states that were stable in r²SCAN or might become so, and the hybrid hasn't tested any other charge. The valence-band top is the perfect cell's highest level, moved by r²SCAN's step from its k-point to the true top, and the gap of 7.7 eV is DD-RSH-CAM's by our DFT code. DD-RSH-CAM's share of exact exchange falls from 100% at short range to 35% at long range, which is the inverse of the crystal's electronic permittivity, and is half way between at 0.3 Å.", "At a charge of 0 or above, the vacancy's holes can bond the anions around it in many ways. So further starting structures brought those anions together, or moved one towards the empty site. The most promising new structures, if any, were also relaxed in r²SCAN, and count where it finds them clearly lower. A still lower one isn't ruled out.", "Only the nearest neighbours are listed, so longer bonds may be left out.", "In our tests on nine oxides of Zn, Cd or main-group metals, DD-RSH-CAM's gap was always wider than the measured one, by 0.7 eV on average. So this gap may be too wide, and levels may lie nearer one edge or both than is given.", "The remaining notes are on the crystal's structure and ground state.", "The gap in r²SCAN is typically 20 to 30% too narrow, by our tests."], "caution": "Some of these results are doubtful; see the notes after them.", "values": {"host_band_gap_eV": 7.65, "stable_charges": [0, -1, -2], "transition_levels": [{"charges": "0/-1", "above_valence_band_eV": 2.48, "below_conduction_band_eV": 5.17}, {"charges": "-1/-2", "above_valence_band_eV": 2.96, "below_conduction_band_eV": 4.69}]}, "structure": {"cell": {"a": 12.96, "b": 7.838, "c": 6.625}, "sites": [["Ba", "4c", 0, 0.2335, 0.25], ["Zn", "8e", 0.2747, 0, 0], ["Si", "8g", 0.1187, 0.7962, 0.25], ["O", "4c", 0, 0.881, 0.25], ["O", "8g", 0.1929, 0.9663, 0.25], ["O", "16h", 0.1317, 0.3104, 0.5445]], "relaxed_in": "r²SCAN", "starting_structure": "a calculated one from the Materials Project"}, "ground_state": {"method": "r²SCAN", "program": "our DFT code", "energy_above_hull_meV_per_atom": 0, "magnetic_order": "none"}, "notes_on_the_results": {"notes": ["As the Fermi level rises through the gap, the defect's charge goes from 0 to −1, then −2. (0/−1) lies 2.48 eV above the valence-band top and 5.17 eV below the conduction-band bottom. (−1/−2) lies 2.96 eV above the valence-band top and 4.69 eV below the conduction-band bottom. No positive state was found to be stable in the gap.", "Counting from the valence-band top, the study from r²SCAN's energies, in HSE06's gap of 5.3 eV, has (0/−1) not settled; (−1/−2) at 1.89 eV. That puts (−1/−2) 3.38 eV below HSE06's conduction-band bottom. That study's energy at a charge of −1 isn't plain r²SCAN's, whose self-interaction tends to spread a carrier. The trapped hole's energy is taken from its orbital, as calculated in the same structure without that carrier.", "At a charge of −2, its 5 nearest O (at first 2.66 to 2.76 Å away) move about 0.05 Å outwards. At a charge of −1, with one unpaired electron and 78% of the atoms' spin on one O, its 5 nearest O (at first 2.66 to 2.76 Å away) move about 0.1 Å outwards. At a charge of 0, one O atom nearby moves 1.0 Å, and then has 1 O at 1.52 Å and 1 Si at 1.69 Å, while 2 other O atoms move 0.8 to 1.0 Å.", "At a charge of 0, DD-RSH-CAM leaves a force of 1.8 eV/Å, net of any in the perfect cell, on an atom, so that state might gain up to some tenths of an eV by relaxing. With self-interaction taken out, the study in r²SCAN traps a hole 1.89 eV from the valence-band top, at a charge of −1. Methods can differ by half an eV or more on such a carrier, even on one structure.", "The remaining notes are on the crystal's structure and ground state.", "The crystal's relaxation began in space group Cmc2_1 with 24 atoms in the primitive cell, and ended within 0.03 Å of the higher symmetry of space group Cmcm."]}, "run_times": {"this_property": ["Our DFT code, r²SCAN DFPT permittivity and Born charges with their ground state (24 atoms, 36 k-points, further k-points of its own for the field's response): 21 s on 16 vCPUs (AMD EPYC).", "Our DFT code, RPA@r²SCAN dielectric matrix at one q-point with its ground state (24 atoms, 2 k-points, 1,404 empty bands, 150 eV screening cutoff): 59 s on 16 vCPUs (AMD EPYC).", "Our DFT code, DD-RSH-CAM single point (24 atoms, 3×3×3 k-mesh): 50 s on 16 vCPUs (AMD EPYC).", "Our DFT code, DD-RSH-CAM's screened stand-in single point with band energies (24 atoms, 3×3×3 k-mesh, bands at 1 k-point): 74 s on 16 vCPUs (AMD EPYC).", "Our DFT code, r²SCAN single point (24 atoms, 36 k-points): 12 s on 4 vCPUs (AMD EPYC).", "Our DFT code, HSE06 single point with band energies (24 atoms, 3×3×3 k-mesh, bands at 1 k-point): 62 s on 16 vCPUs (AMD EPYC).", "Our DFT code, r²SCAN single point with band energies (24 atoms, 64 k-points, bands at 4 k-points): 19 s on 4 vCPUs (AMD EPYC).", "Our DFT code, r²SCAN DFPT Γ-point phonons, permittivity and Born charges with their ground state (24 atoms, 36 k-points, further k-points of its own for the field's response): 44 s on 16 vCPUs (AMD EPYC).", "pydefect, finite-size charge corrections, 34 runs: 2 to 5 s each on 4 vCPUs (AMD EPYC), summing to 96 s.", "Its runs, timed or not, include those on the perfect crystal, and the semilocal search for the defect's structures."]}}